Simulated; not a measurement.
{"material": "amorphous Hf₄₇Al₂₅Zr₁₆Ta₁₂ oxide", "family": "amorphous high-κ oxides", "design": {"base": "Hf", "second": "Zr", "second_percent": 16, "third": "Al", "third_percent": 25, "fourth": "Ta", "fourth_percent": 12, "nitrogen": 0}, "nominal_atomic_percent": {"Al": 8.52, "Hf": 16.01, "O": 65.93, "Ta": 4.09, "Zr": 5.45}, "method": "One cell of this glass, which learned potentials quenched from the melt and DFT then relaxed. One cell's values scatter about the glass's. Springs kept the hot anions from pairing. So fast a quench leaves more disorder than a real glass has, and the composition may really crystallise or unmix. VASP then calculated the cells in r²SCAN+rVV10 at one k-point, without spin. A cell counts as relaxed if no force is over 0.15 eV/Å. A learned potential proposes how the ions follow a strain or a field, and directions in which it slides are pinned. That can leave one cell's modulus a fifth too high. The moduli are Voigt's averages, an upper bound. Neighbours are counted within 1.32 times the cation's usual distance to its three nearest anions, and their means are over the cations. The mean bond length averages each kind of bond's median. The formation energy is from the elements' crystals and molecules, whose runs had their own cutoff and k-meshes, with no correction. The electrons' responses are plain r²SCAN's. The spectrum is of independent electrons on a finer mesh, with the empty bands raised by HSE06's shift. Tauc's line is fitted where α is 30,000 to 200,000 per cm, and no gap is given where it ends well below the cells' lowest transitions. The index is at 633 nm, from ε∞ in a finite field, with that spectrum's dispersion.", "check_against_measurements": {"summary": "Against measurements on dense films and bulk glasses of oxides and oxynitrides, this method's mean error, and its root-mean-square error in a change, were: density 1% low and 5% (45 cases); Young's modulus 18% low and 21% (29 cases); index 1% high and 3% (34 cases); dielectric constant κ 3% low and 37% (76 cases); Tauc gap 13% low and 23% (31 cases, and 1 with no value). Over amorphous materials of all sorts, they were 1% high and 2% for 50 bond lengths, and 1% high and 13% for 53 coordination numbers. No formation energy or thermal conductivity was compared.", "properties": {"density": {"bar": "met", "least_change_taken_as_resolved": "12%"}, "Young's modulus": {"bar": "missed, with an error in a change of 21% (23% among films), against a bar of 11% and 64% for predicting no change", "least_change_taken_as_resolved": "26%"}, "refractive index": {"bar": "missed, with an error in a change of 4.1% among films, against a bar of 3.5% and 19% for predicting no change", "least_change_taken_as_resolved": "7%"}, "dielectric constant κ": {"bar": "missed, with an error in a change of 37% (45% among films), against a bar of 15% and 90% for predicting no change", "least_change_taken_as_resolved": "57%"}, "Tauc gap": {"bar": "missed, with an error in a change of 23%, against a bar of 9% and 39% for predicting no change", "least_change_taken_as_resolved": "26%"}, "mean bond length": {"bar": "missed, with an error in a change of 2.7% among films, against a bar of 2% and 22% for predicting no change", "least_change_taken_as_resolved": "4%"}, "mean coordination number": {"bar": "missed, with an error in a change of 13% (15% among films), against a bar of 10% and 69% for predicting no change", "least_change_taken_as_resolved": "17%"}}}, "atoms_in_the_cell": {"Al": 10, "Hf": 16, "O": 67, "Ta": 4, "Zr": 5}, "density_g_per_cm3": 7.252, "youngs_modulus_gpa": 152.487, "mean_coordination": 5.857, "mean_bond_length_angstrom": 2.032, "formation_energy_ev_per_atom": -3.485, "static_dielectric_constant": 16.981, "refractive_index": 2.028, "tauc_gap_ev": 4.919, "bulk_modulus_gpa": 144.34, "shear_modulus_gpa": 57.589, "electronic_dielectric_constant": 3.991, "hse06_gap_between_levels_at_gamma_ev": 4.73, "failures": [], "structure_from_the_learned_potential": {"cubic_cell_side_angstrom": 10.743, "positions_angstrom": {"Al": [[6.505, 9.518, 3.625], [4.385, 2.507, 1.967], [8.759, 1.047, 3.906], [3.353, 3.852, 10.612], [1.015, 5.006, 6.404], [4.779, 0.682, 7.922], [9.727, 0.899, 6.35], [8.757, 3.941, 5.421], [7.215, 5.195, 7.451], [1.653, 4.076, 2.179]], "Hf": [[0.569, 9.333, 5.007], [8.654, 3.579, 1.792], [4.675, 6.366, 9.302], [1.452, 2.105, 7.911], [8.064, 8.348, 6.574], [8.275, 6.433, 10.072], [6.169, 2.958, 10.008], [4.359, 8.648, 6.545], [7.302, 6.84, 2.677], [0.376, 1.668, 0.953], [4.195, 3.612, 6.949], [1.068, 5.146, 9.516], [3.006, 0.285, 10.218], [2.519, 7.227, 0.972], [5.196, 1.166, 4.642], [0.029, 6.034, 3.705]], "O": [[0.288, 3.831, 8.087], [3.667, 1.948, 5.697], [8.414, 3.869, 7.161], [4.336, 4.789, 5.172], [1.183, 6.182, 7.724], [10.327, 8.313, 6.5], [9.996, 10.722, 0.135], [1.333, 1.531, 9.855], [2.105, 3.598, 6.401], [1.738, 6.23, 5.141], [1.815, 9.471, 9.615], [2.912, 5.705, 10.325], [9.694, 10.555, 4.825], [1.167, 2.364, 2.65], [10.048, 1.423, 8.1], [5.566, 2.818, 3.257], [3.419, 7.773, 2.766], [4.256, 2.134, 0.161], [2.886, 3.689, 8.76], [5.293, 2.331, 8.204], [1.348, 8.8, 1.44], [7.261, 5.294, 5.62], [1.991, 0.39, 1.229], [7.964, 3.89, 3.729], [7.435, 4.488, 9.319], [7.851, 5.601, 1.198], [8.167, 6.691, 7.903], [3.541, 7.607, 8.079], [7.335, 8.381, 4.667], [0.775, 1.296, 6.104], [7.509, 9.749, 9.907], [7.099, 0.426, 3.883], [2.256, 4.117, 3.916], [7.809, 1.662, 9.304], [2.16, 9.124, 6.417], [5.127, 10.65, 6.413], [4.902, 10.351, 9.325], [5.975, 2.893, 5.748], [9.843, 5.216, 9.822], [9.653, 2.851, 0.146], [3.043, 0.874, 8.156], [10.325, 4.812, 5.364], [0.928, 7.172, 10.181], [4.154, 7.334, 5.143], [9.354, 1.713, 2.421], [4.817, 9.924, 3.955], [1.813, 10.667, 4.066], [3.487, 3.972, 1.705], [5.652, 5.825, 3.229], [10.471, 4.565, 2.347], [1.849, 5.934, 2.395], [6.934, 2.838, 1.042], [8.912, 6.559, 3.63], [5.015, 4.558, 10.259], [4.368, 10.248, 1.074], [10.161, 9.133, 8.903], [1.453, 3.762, 0.345], [5.391, 5.203, 7.68], [9.277, 7.857, 0.435], [6.194, 8.289, 7.184], [3.685, 1.336, 3.141], [6.667, 8.697, 2.029], [8.503, 10.338, 7.221], [0.416, 8.015, 3.672], [6.39, 7.222, 10.005], [4.177, 7.828, 0.039], [8.976, 2.139, 5.317]], "Ta": [[6.097, 4.294, 4.404], [3.275, 6.096, 4.044], [8.819, 0.008, 9.143], [0.044, 8.908, 0.033]], "Zr": [[1.237, 8.228, 7.951], [9.209, 3.32, 8.927], [3.076, 9.971, 2.665], [1.99, 2.132, 4.537], [5.735, 9.144, 0.06]]}}, "structure_relaxed_by_dft": {"cubic_cell_side_angstrom": 10.718, "positions_angstrom": {"Al": [[6.474, 9.501, 3.601], [4.407, 2.508, 1.958], [8.733, 1.051, 3.887], [3.346, 3.846, 10.586], [1.016, 4.993, 6.378], [4.783, 0.678, 7.901], [9.684, 0.874, 6.332], [8.733, 3.931, 5.41], [7.2, 5.195, 7.442], [1.655, 4.064, 2.178]], "Hf": [[0.573, 9.327, 5.004], [8.618, 3.597, 1.787], [4.659, 6.352, 9.278], [1.434, 2.078, 7.886], [8.051, 8.292, 6.534], [8.255, 6.425, 10.074], [6.151, 2.949, 9.983], [4.344, 8.645, 6.53], [7.271, 6.842, 2.729], [0.375, 1.687, 0.944], [4.17, 3.599, 6.953], [1.06, 5.135, 9.495], [3.004, 0.291, 10.187], [2.517, 7.206, 0.962], [5.187, 1.167, 4.635], [0.047, 6.022, 3.7]], "O": [[0.288, 3.81, 8.08], [3.665, 1.944, 5.692], [8.379, 3.856, 7.147], [4.316, 4.777, 5.191], [1.19, 6.151, 7.705], [10.305, 8.281, 6.486], [9.966, 10.711, 0.13], [1.321, 1.52, 9.822], [2.08, 3.57, 6.379], [1.735, 6.209, 5.133], [1.825, 9.443, 9.599], [2.9, 5.69, 10.3], [9.649, 10.514, 4.796], [1.166, 2.36, 2.653], [10.014, 1.415, 8.076], [5.559, 2.818, 3.268], [3.425, 7.739, 2.749], [4.241, 2.13, 0.152], [2.879, 3.681, 8.738], [5.287, 2.321, 8.189], [1.381, 8.796, 1.433], [7.259, 5.31, 5.609], [1.978, 0.406, 1.221], [7.943, 3.882, 3.727], [7.414, 4.491, 9.312], [7.827, 5.604, 1.22], [8.167, 6.683, 7.89], [3.52, 7.592, 8.06], [7.294, 8.328, 4.61], [0.764, 1.243, 6.09], [7.498, 9.702, 9.868], [7.076, 0.428, 3.856], [2.27, 4.114, 3.906], [7.78, 1.661, 9.293], [2.162, 9.114, 6.405], [5.132, 10.631, 6.392], [4.889, 10.309, 9.286], [5.968, 2.891, 5.758], [9.816, 5.206, 9.811], [9.606, 2.855, 0.149], [3.049, 0.882, 8.129], [10.299, 4.796, 5.355], [0.926, 7.157, 10.151], [4.137, 7.319, 5.145], [9.335, 1.722, 2.41], [4.793, 9.894, 3.951], [1.81, 10.65, 4.05], [3.49, 3.968, 1.7], [5.603, 5.81, 3.238], [10.45, 4.549, 2.341], [1.839, 5.919, 2.384], [6.882, 2.833, 1.064], [8.908, 6.545, 3.638], [5.0, 4.555, 10.231], [4.36, 10.237, 1.063], [10.16, 9.142, 8.878], [1.446, 3.737, 0.347], [5.384, 5.194, 7.662], [9.27, 7.85, 0.436], [6.187, 8.262, 7.151], [3.688, 1.336, 3.126], [6.648, 8.675, 2.012], [8.471, 10.297, 7.189], [0.449, 8.007, 3.663], [6.374, 7.205, 9.96], [4.171, 7.804, 0.036], [8.952, 2.13, 5.305]], "Ta": [[6.076, 4.287, 4.417], [3.286, 6.074, 4.023], [8.802, 0.006, 9.113], [0.06, 8.907, 0.035]], "Zr": [[1.249, 8.197, 7.936], [9.18, 3.317, 8.91], [3.059, 9.947, 2.645], [1.991, 2.119, 4.523], [5.732, 9.114, 0.061]]}}, "run_times": ["melt and quench on the learned potential PET-MAD-S 1.6 (with VASP's single points, to correct its pressure), 6 runs (97 to 102 atoms): 4,294 to 6,239 s each on 4 vCPUs (AMD EPYC).", "r²SCAN+rVV10 relaxation in VASP, 6 runs (97 to 102 atoms): 342 to 574 s each on 16 vCPUs (AMD EPYC, Intel Xeon).", "r²SCAN response to a field in VASP, 4 runs (97 to 102 atoms): 851 to 2,291 s each on 16 vCPUs (AMD EPYC, Intel Xeon).", "r²SCAN+rVV10 force constants in VASP, 4 runs (97 to 102 atoms): 632 to 938 s each on 16 vCPUs (AMD EPYC, Intel Xeon).", "r²SCAN+rVV10 elastic constants in VASP, 6 runs (97 to 102 atoms): 761 to 1,141 s each on 16 vCPUs (AMD EPYC, Intel Xeon).", "HSE06 levels in VASP, 4 runs (97 to 102 atoms): 200 to 275 s each on 16 vCPUs (AMD EPYC, Intel Xeon).", "r²SCAN optical spectrum in VASP, 4 runs (97 to 102 atoms): 681 to 778 s each on 16 vCPUs (AMD EPYC)."]}